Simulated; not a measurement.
{"film": "amorphous InGaZnO₄", "gas": "H₂O", "bond": "Zn–O", "reaction": "Zn–O + H₂O → Zn–OH + H–O", "method": "Plane-wave PAW DFT in VASP 6.6.1, at Γ, in fixed periodic cells with one molecule and no spin. The learned potential PET-MAD, with D3(BJ), proposed paths from each bond's roomiest sides, chose the bonds that DFT repeats, and chose the optimiser's steps. r²SCAN+rVV10 converged every minimum and saddle on its own forces at 400 eV, and relaxed down both sides of each saddle. Vibrations, and the energies that an outcome or a doubt quotes, are also at those settings. The other energies are single points at those structures, at 600 eV and with harder PAW datasets for most non-metals, in r²SCAN+rVV10, r²SCAN, rev-vdW-DF2 and PBE0-D3(BJ), of which the last three may prefer other structures. The top and the products were also tried as a triplet and with opposed spins, in r²SCAN+rVV10.", "cells": "The film is modelled by 6 periodic cells, with no surface, which were chosen from 8 for a low energy and a wide gap. First the learned potential PET-MAD-S 1.6 quenched them from the melt at a median of about 60 K/ps, with springs to keep hot anions from pairing. r²SCAN, in an earlier build of our DFT code, then aged each by keeping whichever of over 100 local disturbances lowered it, and r²SCAN+rVV10 relaxed it to zero stress. This record uses 3 of them, with their atoms relaxed again in VASP.", "atoms_in_a_cell": {"Ga": 15, "In": 15, "O": 60, "Zn": 15}, "check_against_measurements": "These reactions missed our check against the literature, which is thin, and covers only H₂O and H₂ at Si–O, Ge–O, Si–Si and Si–N. With zero-point energies, r²SCAN+rVV10's lowest energies of reaction were 0.5 to 1.6 eV under four measured enthalpies, in silica, a sodium silicate and amorphous silicon, with one sign right. That mean error of 1.1 eV, or 530% of their size, misses both our first mark of 35% and the looser 0.3 eV that replaced it. Looking afterwards, we found each measured value between our lowest and typical ones, so these quickly made cells' most strained bonds are probably weaker than those that such measurements see. Only two of three measured orders were right, as H₂ came out harder to free from silicon than from its nitride. Two barriers met their mark of 25% on average, which says little: H₂'s release from silicon was 36% too high, and SiO₂'s typical barrier for H₂O matched a value that a model only extrapolates from the growth of cracks.", "known_errors": "In 14 such reactions of small molecules, all four functionals put the top too low against CCSD(T), by 0.16 to 0.23 eV on average (12 to 18%). So their agreement doesn't bound the error, and a rate may be 10³ to 10⁴ times too high at 25 °C, though tunnelling would raise the true one. Their energies of reaction were 0.03 to 0.05 eV off (4 to 8%). At 26 bonds in films, none of them a sulphide or selenide, our second DFT code agreed in r²SCAN+rVV10 to about 0.01 eV (1 to 2%). So did a 2×2×2 mesh, but for In₂O₃ and silicon's Si–Si, where it was 0.05 to 0.08 eV higher (3 to 13%). The search can miss the molecule's lowest pose near a bond, which leaves a barrier too low. The rest is by the learned potential. In a cell twice as wide, tops moved by 0.05 eV on average (3%) and products by 0.08 eV (13%), mostly down. The choice of random bonds leaves a typical value unsure by about 0.2 eV (11% of a top, and 27% of an energy of reaction), and a lowest value depends on these cells' few most strained bonds. The search is less sure in a film with a metal. In three of six such cases, twice the effort found a top or products 0.3 to 0.4 eV lower (about half the lowest values' mean size). It moved medians by up to 0.4 eV (45% of their mean size) for H₂O, and by up to 1.9 eV (160%) for HBr in Al₂O₃, so a large molecule's typical values in a dense film mean little.", "definitions": "The molecule H–Y splits across one of the film's bonds M–X, to give M–Y and X–H. Here M is Zn, X is O, and Y is the molecule's O. At a metal, Y usually ends among several cations, of which M is only one and needn't be the nearest, so a film's different bonds can give much the same products. Energies over the free gas include the strain of making room in a cell of fixed volume, which a surface would spare, and which can outweigh the bonds' own energies in a dense film or for a large molecule. The molecule reacts alone, inside the film. A second molecule, a surface, a charge or a radical can lower the barrier greatly. Other reactions, as where H goes to an atom that isn't bonded to M, weren't searched, and may be easier or end lower. These products too may lie lower once they have moved further apart. The top is the path's highest saddle, and the barrier counts from the lowest minimum found before it, which is usually the intact molecule near the bond or bound to M. Its way through the film to that minimum isn't included, and may be the slower step. The potential also proposed other forms of the molecule and of the products near the path's two ends, and the ways between those and the path weren't followed. The energy of reaction is that of the products' lowest form found. Where the film relaxed lower once the gas was taken away, energies count from that. Rates are for one bond, by harmonic transition-state theory, with no tunnelling or back reaction. Only the molecule, M, X and X's own H vibrate, none more softly than 60 cm⁻¹. A prefactor goes with the barrier as given, and so holds the zero-point term. The rate at 1 bar is the rate once there times the chance that a molecule is there, in equilibrium with an ideal gas, and free energies have each gas at 1 bar. The film needn't last at these temperatures.", "search": "The cells have 167 such bonds. The potential searched 24 at random, and 24 more whose tops or products were their cell's lowest in a quicker look at the rest. At the random ones it found a saddle at 8, the molecule falling apart once it was put there at 6, products that didn't last at 4, the molecule splitting at another bond first at 3 and other bonds reacting too or instead at 3. Those counts aren't DFT's.", "summary_eV": {"the lowest top over the free gas": {"r²SCAN+rVV10": -0.14, "r²SCAN": 0.13, "rev-vdW-DF2": 0.16, "PBE0-D3(BJ)": -0.02, "note": "Of the 6 bonds studied, the molecule falls apart from a start with the bond already open at 2 and falls apart with no barrier once it's put there at 1. The lowest start from which it falls apart lies about 0.5 eV over the free gas, in r²SCAN+rVV10. M and X stay bonded."}, "the barrier at the bond with the lowest top": {"r²SCAN+rVV10": 0.29, "r²SCAN": 0.28, "rev-vdW-DF2": 0.37, "PBE0-D3(BJ)": 0.28, "note": "Of the 6 bonds studied, the molecule falls apart from a start with the bond already open at 2 and falls apart with no barrier once it's put there at 1. M and X stay bonded."}, "the lowest energy of reaction": {"r²SCAN+rVV10": -0.66, "r²SCAN": -0.38, "rev-vdW-DF2": -0.32, "PBE0-D3(BJ)": -0.54, "note": "With the gas taken from the path's start, the film relaxes to a form 0.17 eV over its first, so energies over the bare film may be too high by as much."}, "a typical top over the free gas": {"note": "Of the 3 typical bonds studied, the molecule falls apart with no barrier once it's put there at 1 and falls apart from a start with the bond already open at 1."}, "a typical barrier": {"note": "None is given at a metal, where it would mostly measure dragging a bound molecule from another cation to a crowded bond."}, "a typical energy of reaction": {"r²SCAN+rVV10": 0.52, "r²SCAN": 0.83, "rev-vdW-DF2": 0.77, "PBE0-D3(BJ)": 0.79, "note": "It's over 3 bonds. The potential found a path of this reaction's own at only 14 of 24 random bonds. M and X stay bonded at 1 of them. A doubt at one of them: With the gas taken from the path's start, the film relaxes to a form 0.34 eV over its first, so energies over the bare film may be too high by as much. A doubt at one of them: With the gas taken from the path's start, the film relaxes to a form 0.11 eV over its first, so energies over the bare film may be too high by as much."}}, "methods_agree_on": {"the sign of the lowest energy of reaction": true, "the sign of a typical energy of reaction": true, "the order of the bonds' tops": true, "the order of their energies of reaction": true}, "bonds": [{"cell": 1, "atoms_M_and_X": [95, 76], "chosen_for": "low products", "outcome": "With the bond already open, the molecule falls apart. It was let go from a structure that the potential had relaxed with the molecule held together, which is no minimum, and which r²SCAN+rVV10 at 400 eV puts about 0.5 eV over the free gas. ", "over_the_free_gas_and_the_bare_film_eV": {"products": {"r²SCAN+rVV10": -0.66, "r²SCAN": -0.38, "rev-vdW-DF2": -0.32, "PBE0-D3(BJ)": -0.54}}, "r²SCAN+rVV10": {"zero-point_energies_to_add_eV": {"products": 0.13}, "bare_film": {"M's_neighbours_Å": "O 1.89, O 1.91, O 1.99, O 2.08", "X's_neighbours_Å": "Ga 1.91, Zn 1.99, In 2.07", "angles_at_X_from_M_degrees": [100, 116], "distances_Å": {"M–X": 1.99}, "Bader_charges": {"M": 1.28, "X": -1.27}, "gap_at_Γ_eV": {"r²SCAN+rVV10": 1.49, "PBE0-D3(BJ)": 3.42}}, "products": {"distances_Å": {"M–X": 3.63, "M–Y": 1.96, "Y–H": 1.51, "X–H": 1.01}, "Bader_charges": {"M": 1.3, "X": -1.31, "Y": -1.32, "H": 0.65}, "Y's_neighbours_Å": "H 1.01, Zn 1.96, In 2.12", "other_bonds_changed": {"made": {"Ga–O": 1, "In–O": 1, "In–O(Y)": 1, "O–Zn(M)": 1}, "parted": {"In–O": 1, "O–Zn(M)": 1}}, "gap_at_Γ_eV": {"r²SCAN+rVV10": 1.52, "PBE0-D3(BJ)": 3.41}}, "atoms_about_M_in_the_products_Å": "Zn(M) 0.00 0.00 0.00; O -1.72 -0.03 0.75; O(Y) 0.01 -1.71 -0.96; O 1.40 1.45 0.41; O 0.48 0.96 -1.78; H -0.92 -1.67 -1.35; O 0.14 -1.35 2.15; Ga 0.37 2.63 -0.81; H(H) -0.43 -2.83 -0.05; In 2.66 0.59 -1.09; O -1.37 2.63 -0.10; O 2.57 -1.58 -0.39; O -2.39 -1.98 -1.81; In 1.58 -2.41 -2.21; O(X) -0.99 -3.46 0.50; Ga -0.40 -3.23 2.30; O 0.09 -2.03 -3.77; O 1.30 -3.90 1.92; In -2.85 -3.64 -0.45; O -2.35 -3.05 2.64; O -1.70 -5.56 -1.06", "rates": {"25 °C": {"free_energy_of_reaction_eV": -0.08}, "400 °C": {"free_energy_of_reaction_eV": 0.59}, "900 °C": {"free_energy_of_reaction_eV": 1.44}}}, "doubts": ["Some of these results are doubtful; see the notes after them."], "notes_on_the_results": {"doubts": ["With the gas taken from the path's start, the film relaxes to a form 0.17 eV over its first, so energies over the bare film may be too high by as much."]}}, {"cell": 2, "atoms_M_and_X": [95, 36], "chosen_for": "being typical", "outcome": "Once put beside the bond, the molecule falls apart with no barrier. It was let go from a structure that the potential had relaxed with the molecule held together, which is no minimum, and which r²SCAN+rVV10 at 400 eV puts about 1.1 eV over the free gas. The products' lowest form is 0.09 eV under the path's own end.", "over_the_free_gas_and_the_bare_film_eV": {"products": {"r²SCAN+rVV10": 0.69, "r²SCAN": 0.99, "rev-vdW-DF2": 0.9, "PBE0-D3(BJ)": 0.92}}, "r²SCAN+rVV10": {"zero-point_energies_to_add_eV": {"products": 0.11}, "bare_film": {"M's_neighbours_Å": "O 1.92, O 1.96, O 1.98, O 2.01", "X's_neighbours_Å": "Zn 1.98, Zn 2.03, Zn 2.08, In 2.09", "angles_at_X_from_M_degrees": [86, 109, 114], "distances_Å": {"M–X": 1.98}, "Bader_charges": {"M": 1.28, "X": -1.26}, "gap_at_Γ_eV": {"r²SCAN+rVV10": 1.32, "PBE0-D3(BJ)": 3.24}}, "products": {"distances_Å": {"M–X": 2.99, "M–Y": 1.97, "Y–H": 1.42, "X–H": 1.03}, "Bader_charges": {"M": 1.28, "X": -1.3, "Y": -1.29, "H": 0.63}, "Y's_neighbours_Å": "H 0.98, Zn 1.97, Zn 2.28", "other_bonds_changed": {"made": {"In–O": 1, "O–Zn": 2}, "parted": {"O(X)–Zn": 1, "O–Zn": 1}}, "gap_at_Γ_eV": {"r²SCAN+rVV10": 1.23, "PBE0-D3(BJ)": 3.14}}, "atoms_about_M_in_the_products_Å": "Zn(M) 0.00 0.00 0.00; O -1.15 1.45 0.54; O 0.72 -0.53 -1.72; O 1.74 0.62 0.61; O(Y) -0.51 -1.01 1.61; H(H) -0.24 -2.21 0.90; H 0.25 -1.16 2.21; Zn 0.68 2.66 0.58; Zn 1.21 -2.44 -1.14; O(X) -0.13 -2.98 0.22; Zn 1.76 0.40 2.50; Ga -2.11 1.26 2.12; O -3.00 -1.47 0.61; In -2.10 -3.04 -0.41; Zn -2.52 -1.70 2.44; O 1.79 -1.72 3.02; O 0.44 0.33 4.08; O -2.32 0.01 3.49; O -1.16 -2.53 3.70; Ga -0.89 -0.87 4.57; Zn 0.47 -3.38 3.28; O 1.27 -4.71 -1.03; O 1.73 -4.24 2.15; Ga 1.10 -5.19 0.74", "rates": {"25 °C": {"free_energy_of_reaction_eV": 1.25}, "400 °C": {"free_energy_of_reaction_eV": 1.9}, "900 °C": {"free_energy_of_reaction_eV": 2.73}}}, "doubts": ["Some of these results are doubtful; see the notes after them."], "notes_on_the_results": {"doubts": ["With the gas taken from the path's start, the film relaxes to a form 0.34 eV over its first, so energies over the bare film may be too high by as much."]}}, {"cell": 2, "atoms_M_and_X": [103, 52], "chosen_for": "being typical", "outcome": "With the bond already open, the molecule falls apart. It was let go from a structure that the potential had relaxed with the molecule held together, which is no minimum, and which r²SCAN+rVV10 at 400 eV puts about 1.1 eV over the free gas. ", "over_the_free_gas_and_the_bare_film_eV": {"products": {"r²SCAN+rVV10": 0.92, "r²SCAN": 1.24, "rev-vdW-DF2": 1.12, "PBE0-D3(BJ)": 1.3}}, "r²SCAN+rVV10": {"zero-point_energies_to_add_eV": {"products": 0.13}, "bare_film": {"M's_neighbours_Å": "O 2.02, O 2.03, O 2.06, O 2.12, O 2.15", "X's_neighbours_Å": "Ga 1.98, Zn 2.06, In 2.14, In 2.24", "angles_at_X_from_M_degrees": [95, 104, 125], "distances_Å": {"M–X": 2.06}, "Bader_charges": {"M": 1.34, "X": -1.28}, "gap_at_Γ_eV": {"r²SCAN+rVV10": 1.32, "PBE0-D3(BJ)": 3.24}}, "products": {"distances_Å": {"M–X": 3.17, "M–Y": 1.95, "Y–H": 1.47, "X–H": 1.02}, "Bader_charges": {"M": 1.26, "X": -1.33, "Y": -1.33, "H": 0.65}, "Y's_neighbours_Å": "H 0.99, Zn 1.95, In 2.27, In 2.60", "other_bonds_changed": {"made": {"Ga–O": 1, "In–O": 1, "In–O(Y)": 1, "O–Zn(M)": 1}, "parted": {"In–O": 1, "O–Zn(M)": 2}}, "gap_at_Γ_eV": {"r²SCAN+rVV10": 1.19, "PBE0-D3(BJ)": 3.12}}, "atoms_about_M_in_the_products_Å": "Zn(M) 0.00 0.00 0.00; O 0.15 -0.02 -1.90; O(Y) 1.60 -0.15 1.11; O -0.46 1.48 1.22; O -0.95 -1.29 1.17; H 1.52 0.73 1.57; H(H) 2.43 -0.03 -0.09; Zn -1.54 2.53 0.05; In -1.99 0.28 2.23; In 0.80 -1.92 2.29; O(X) 3.04 -0.18 -0.90; O 2.05 -2.55 0.63; In 2.04 -1.14 -2.73; O 2.11 1.81 2.48; O 2.54 2.81 -0.84; Ga 3.85 -1.91 -0.14; O 3.04 -2.79 -1.73; In 3.66 0.40 2.60; O 2.53 -1.38 3.46; In 3.83 1.58 -1.98; O 4.44 -1.12 1.49; O 3.83 0.00 -3.39; O 5.47 -1.74 -1.21", "rates": {"25 °C": {"free_energy_of_reaction_eV": 1.52}, "400 °C": {"free_energy_of_reaction_eV": 2.2}, "900 °C": {"free_energy_of_reaction_eV": 3.09}}}, "doubts": ["Some of these results are doubtful; see the notes after them."], "notes_on_the_results": {"doubts": ["With the gas taken from the path's start, the film relaxes to a form 0.11 eV over its first, so energies over the bare film may be too high by as much."]}}, {"cell": 3, "atoms_M_and_X": [96, 89], "chosen_for": "a low top", "outcome": "The path has one saddle. The barrier counts from another minimum of the molecule's, which lies 0.22 eV under the path's start. The molecule rests on another atom than M, and the barrier includes its move from there, where it may split more easily. M and X stay bonded in the products.", "over_the_free_gas_and_the_bare_film_eV": {"before the top": {"r²SCAN+rVV10": -0.43, "r²SCAN": -0.15, "rev-vdW-DF2": -0.2, "PBE0-D3(BJ)": -0.29}, "top": {"r²SCAN+rVV10": -0.14, "r²SCAN": 0.13, "rev-vdW-DF2": 0.16, "PBE0-D3(BJ)": -0.02}, "products": {"r²SCAN+rVV10": -0.49, "r²SCAN": -0.2, "rev-vdW-DF2": -0.24, "PBE0-D3(BJ)": -0.33}}, "barrier_eV": {"r²SCAN+rVV10": 0.29, "r²SCAN": 0.28, "rev-vdW-DF2": 0.37, "PBE0-D3(BJ)": 0.28}, "r²SCAN+rVV10": {"zero-point_energies_to_add_eV": {"before the top": 0.12, "top": 0.03, "products": 0.13}, "top's_imaginary_wavenumber_with_the_rest_of_the_film_held_per_cm": 64, "bare_film": {"M's_neighbours_Å": "O 1.97, O 1.97, O 1.98, O 2.11", "X's_neighbours_Å": "Zn 1.96, Zn 1.97, In 2.18, In 2.55", "angles_at_X_from_M_degrees": [84, 113, 166], "distances_Å": {"M–X": 1.97}, "Bader_charges": {"M": 1.29, "X": -1.28}, "gap_at_Γ_eV": {"r²SCAN+rVV10": 1.43, "PBE0-D3(BJ)": 3.34}}, "before the top": {"distances_Å": {"M–X": 1.97, "M–Y": 2.79, "Y–H": 0.99, "X–H": 2.84}, "Bader_charges": {"M": 1.3, "X": -1.28, "Y": -1.32, "H": 0.65}, "Y's_neighbours_Å": "H 0.99, H 1.01, Zn 2.11", "other_bonds_changed": {"made": {"Zn–O(Y)": 1}}, "gap_at_Γ_eV": {"r²SCAN+rVV10": 1.36, "PBE0-D3(BJ)": 3.28}}, "top": {"distances_Å": {"M–X": 2.46, "M–Y": 2.22, "Y–H": 1.12, "X–H": 1.34}, "Bader_charges": {"M": 1.32, "X": -1.3, "Y": -1.29, "H": 0.63}, "other_bonds_changed": {"made": {"Zn–O(Y)": 1}}, "gap_at_Γ_eV": {"r²SCAN+rVV10": 1.42, "PBE0-D3(BJ)": 3.34}}, "products": {"distances_Å": {"M–X": 2.35, "M–Y": 2.03, "Y–H": 2.44, "X–H": 0.99}, "Bader_charges": {"M": 1.32, "X": -1.32, "Y": -1.29, "H": 0.63}, "Y's_neighbours_Å": "H 0.98, Zn 2.01, Zn 2.03", "other_bonds_changed": {"made": {"Zn–O(Y)": 1}, "parted": {"O–Zn": 1}}, "gap_at_Γ_eV": {"r²SCAN+rVV10": 1.4, "PBE0-D3(BJ)": 3.32}}, "atoms_about_M_at_the_top_Å": "Zn(M) 0.00 0.00 0.00; O 0.85 1.76 0.02; O -0.53 -0.05 1.89; O 0.86 -1.70 -0.54; O(Y) -0.55 0.81 -1.99; H(H) -1.42 0.18 -1.70; O(X) -2.01 -0.88 -1.12; H -0.13 0.21 -2.65; O 2.61 -0.14 1.00; Zn -0.58 -2.07 -1.87; Ga 2.61 1.42 0.07; In -3.70 -0.58 0.33; O -0.15 -1.20 -3.59; Zn -0.98 2.67 -2.88; O -2.70 2.43 -1.98; In -3.58 -1.83 -2.46; O -4.02 -2.66 -0.49; O -4.67 -0.13 -1.53; O -3.02 -0.35 -4.04; O -0.60 2.09 -4.69", "rates": {"25 °C": {"log10_prefactor_per_s": 14.0, "log10_rate_once_there_per_s": 9.1, "log10_rate_at_1_bar_per_s": 6.8, "its_range_over_the_methods": [1.6, 6.8], "free_energy_of_reaction_eV": 0.09}, "400 °C": {"log10_prefactor_per_s": 13.3, "log10_rate_once_there_per_s": 11.1, "log10_rate_at_1_bar_per_s": 5.3, "its_range_over_the_methods": [3.0, 5.3], "free_energy_of_reaction_eV": 0.72}, "900 °C": {"log10_prefactor_per_s": 13.1, "log10_rate_once_there_per_s": 11.9, "log10_rate_at_1_bar_per_s": 5.0, "its_range_over_the_methods": [3.7, 5.0], "free_energy_of_reaction_eV": 1.53}}}}, {"cell": 3, "atoms_M_and_X": [97, 36], "chosen_for": "being typical", "outcome": "The path has one saddle. The barrier counts from another minimum of the molecule's, which lies 0.14 eV under the path's start. The molecule rests on another atom than M, and the barrier includes its move from there, where it may split more easily. M and X stay bonded in the products.", "over_the_free_gas_and_the_bare_film_eV": {"before the top": {"r²SCAN+rVV10": -0.15, "r²SCAN": 0.11, "rev-vdW-DF2": 0.27, "PBE0-D3(BJ)": -0.13}, "top": {"r²SCAN+rVV10": 1.1, "r²SCAN": 1.39, "rev-vdW-DF2": 1.41, "PBE0-D3(BJ)": 1.31}, "products": {"r²SCAN+rVV10": -0.04, "r²SCAN": 0.25, "rev-vdW-DF2": 0.29, "PBE0-D3(BJ)": 0.16}}, "barrier_eV": {"r²SCAN+rVV10": 1.25, "r²SCAN": 1.28, "rev-vdW-DF2": 1.14, "PBE0-D3(BJ)": 1.44}, "r²SCAN+rVV10": {"zero-point_energies_to_add_eV": {"before the top": 0.12, "top": 0.08, "products": 0.09}, "top's_imaginary_wavenumber_with_the_rest_of_the_film_held_per_cm": 294, "bare_film": {"M's_neighbours_Å": "O 1.89, O 1.92, O 2.05, O 2.05", "X's_neighbours_Å": "Ga 1.84, Ga 1.89, Zn 1.89", "angles_at_X_from_M_degrees": [114, 128], "distances_Å": {"M–X": 1.89}, "Bader_charges": {"M": 1.29, "X": -1.29}, "gap_at_Γ_eV": {"r²SCAN+rVV10": 1.43, "PBE0-D3(BJ)": 3.34}}, "before the top": {"distances_Å": {"M–X": 1.89, "M–Y": 3.37, "Y–H": 1.01, "X–H": 1.46}, "Bader_charges": {"M": 1.29, "X": -1.3, "Y": -1.36, "H": 0.66}, "Y's_neighbours_Å": "H 1.01, H 1.03, In 2.32, Ga 2.39", "other_bonds_changed": {"made": {"In–O(Y)": 1, "O–Zn(M)": 1}, "parted": {"O–Zn(M)": 1, "O–Zn": 1}}, "gap_at_Γ_eV": {"r²SCAN+rVV10": 1.53, "PBE0-D3(BJ)": 3.46}}, "top": {"distances_Å": {"M–X": 2.95, "M–Y": 1.97, "Y–H": 1.66, "X–H": 0.98}, "Bader_charges": {"M": 1.27, "X": -1.28, "Y": -1.27, "H": 0.62}, "other_bonds_changed": {"made": {"In–O(Y)": 1}}, "gap_at_Γ_eV": {"r²SCAN+rVV10": 1.38, "PBE0-D3(BJ)": 3.3}}, "products": {"distances_Å": {"M–X": 2.12, "M–Y": 2.13, "Y–H": 3.53, "X–H": 1.05}, "Bader_charges": {"M": 1.33, "X": -1.32, "Y": -1.3, "H": 0.65}, "Y's_neighbours_Å": "H 0.97, Zn 2.13, In 2.28", "other_bonds_changed": {"made": {"In–O(Y)": 1}}, "gap_at_Γ_eV": {"r²SCAN+rVV10": 1.45, "PBE0-D3(BJ)": 3.36}}, "atoms_about_M_at_the_top_Å": "Zn(M) 0.00 0.00 0.00; O 0.48 -1.06 1.49; O(Y) 0.86 1.35 -1.15; O -1.63 -0.19 -1.13; H(H) 1.05 1.74 0.45; O -1.25 1.34 1.10; O 1.36 -1.48 -1.22; H 0.17 1.95 -1.49; Zn -0.58 -1.72 -1.93; Ga -2.67 0.24 0.31; O(X) 1.72 2.16 1.03; O 0.00 -0.35 -3.23; In 2.00 0.02 -2.64; Zn -1.61 1.12 -2.69; O 3.07 -0.04 1.39; Ga 3.27 1.40 0.21; O 0.66 1.36 3.49; O 3.60 0.90 -1.51; Ga 1.46 3.94 0.50; Ga 1.63 2.96 3.42; O 2.99 4.01 -0.48; O 1.49 4.43 2.27", "rates": {"25 °C": {"log10_prefactor_per_s": 13.4, "log10_rate_once_there_per_s": -7.8, "log10_rate_at_1_bar_per_s": -14.9, "its_range_over_the_methods": [-20.2, -14.9], "free_energy_of_reaction_eV": 0.5}, "400 °C": {"log10_prefactor_per_s": 13.5, "log10_rate_once_there_per_s": 4.1, "log10_rate_at_1_bar_per_s": -4.1, "its_range_over_the_methods": [-6.4, -4.1], "free_energy_of_reaction_eV": 1.14}, "900 °C": {"log10_prefactor_per_s": 13.6, "log10_rate_once_there_per_s": 8.2, "log10_rate_at_1_bar_per_s": -0.2, "its_range_over_the_methods": [-1.5, -0.2], "free_energy_of_reaction_eV": 1.97}}}}, {"cell": 3, "atoms_M_and_X": [99, 87], "chosen_for": "a low top", "outcome": "The path has one saddle. With the rest of the film held, the reacting atoms have no unstable vibration at the top, so their softest stands in for it, and any rate is rougher.", "over_the_free_gas_and_the_bare_film_eV": {"before the top": {"r²SCAN+rVV10": -1.21, "r²SCAN": -0.93, "rev-vdW-DF2": -0.98, "PBE0-D3(BJ)": -1.08}, "top": {"r²SCAN+rVV10": -0.04, "r²SCAN": 0.25, "rev-vdW-DF2": 0.13, "PBE0-D3(BJ)": 0.17}, "products": {"r²SCAN+rVV10": -0.46, "r²SCAN": -0.17, "rev-vdW-DF2": -0.26, "PBE0-D3(BJ)": -0.24}}, "barrier_eV": {"r²SCAN+rVV10": 1.17, "r²SCAN": 1.18, "rev-vdW-DF2": 1.11, "PBE0-D3(BJ)": 1.24}, "r²SCAN+rVV10": {"zero-point_energies_to_add_eV": {"before the top": 0.1, "top": 0.06, "products": 0.11}, "bare_film": {"M's_neighbours_Å": "O 1.92, O 1.97, O 1.98, O 2.05", "X's_neighbours_Å": "Ga 1.86, Ga 1.95, Zn 2.05, Zn 2.05", "angles_at_X_from_M_degrees": [99, 113, 126], "distances_Å": {"M–X": 2.05}, "Bader_charges": {"M": 1.31, "X": -1.29}, "gap_at_Γ_eV": {"r²SCAN+rVV10": 1.43, "PBE0-D3(BJ)": 3.34}}, "before the top": {"distances_Å": {"M–X": 2.16, "M–Y": 2.0, "Y–H": 1.04, "X–H": 3.82}, "Bader_charges": {"M": 1.36, "X": -1.29, "Y": -1.34, "H": 0.66}, "Y's_neighbours_Å": "H 1.00, H 1.04, Zn 2.00", "other_bonds_changed": {"parted": {"Ga–O": 1}}, "gap_at_Γ_eV": {"r²SCAN+rVV10": 1.52, "PBE0-D3(BJ)": 3.44}}, "top": {"distances_Å": {"M–X": 2.97, "M–Y": 1.89, "Y–H": 1.45, "X–H": 1.04}, "Bader_charges": {"M": 1.31, "X": -1.34, "Y": -1.31, "H": 0.66}, "other_bonds_changed": {"made": {"Ga–O": 1, "O–Zn(M)": 1}}, "gap_at_Γ_eV": {"r²SCAN+rVV10": 1.42, "PBE0-D3(BJ)": 3.31}}, "products": {"distances_Å": {"M–X": 2.96, "M–Y": 1.9, "Y–H": 1.58, "X–H": 1.01}, "Bader_charges": {"M": 1.3, "X": -1.34, "Y": -1.3, "H": 0.65}, "Y's_neighbours_Å": "H 0.98, Zn 1.90, Ga 2.13", "other_bonds_changed": {"made": {"Ga–O": 1, "Ga–O(Y)": 1, "O–Zn(M)": 1}, "parted": {"Ga–O": 1}}, "gap_at_Γ_eV": {"r²SCAN+rVV10": 1.49, "PBE0-D3(BJ)": 3.4}}, "atoms_about_M_at_the_top_Å": "Zn(M) 0.00 0.00 0.00; O(Y) 0.69 -0.01 1.76; O -0.12 -1.05 -1.67; O -1.21 1.55 -0.60; O 1.92 0.60 -0.63; H(H) 0.85 -1.43 1.53; O -1.40 -1.58 0.94; H 0.37 0.61 2.44; Zn 1.51 0.08 -2.48; In -1.64 0.26 -2.42; O(X) 0.91 -2.46 1.41; Ga -1.67 -0.81 2.70; Ga -0.65 -3.35 0.32; O -1.07 0.76 3.69; O 0.66 -3.78 -0.95; Zn 2.22 -3.50 0.29; O -0.26 -1.63 3.96; Ga 0.99 -2.79 3.23; O -0.49 -4.89 1.33; O 2.82 -2.62 3.40", "rates": {"25 °C": {"log10_prefactor_per_s": 13.1, "log10_rate_once_there_per_s": -6.6, "log10_rate_at_1_bar_per_s": -6.6, "its_range_over_the_methods": [-7.9, -5.6], "free_energy_of_reaction_eV": 0.11}, "400 °C": {"log10_prefactor_per_s": 13.1, "log10_rate_once_there_per_s": 4.3, "log10_rate_at_1_bar_per_s": 4.1, "its_range_over_the_methods": [2.4, 4.1], "free_energy_of_reaction_eV": 0.75}, "900 °C": {"log10_prefactor_per_s": 13.1, "log10_rate_once_there_per_s": 8.1, "log10_rate_at_1_bar_per_s": 4.7, "its_range_over_the_methods": [3.5, 4.7], "free_energy_of_reaction_eV": 1.57}}}}], "run_times": ["r²SCAN+rVV10 relaxation of the film alone, in VASP, 3 runs (105 atoms): 842 to 3,823 s each on 16 vCPUs (AMD EPYC).", "a search for the reaction's paths with the learned potential PET-MAD and D3(BJ), 3 runs (108 atoms): 4,559 to 7,078 s each on 8 vCPUs (AMD EPYC).", "r²SCAN+rVV10 search for the saddle and its two sides, in VASP, with the learned potential PET-MAD choosing the steps, 6 runs (108 atoms): 1,513 to 6,604 s each on 16 vCPUs (AMD EPYC, Intel Xeon).", "r²SCAN+rVV10 relaxation of the products, in VASP, with the learned potential PET-MAD choosing the steps, 6 runs (108 atoms): 491 to 1,460 s each on 16 vCPUs (AMD EPYC, Intel Xeon).", "single points in r²SCAN+rVV10, then rev-vdW-DF2, then r²SCAN, then PBE0-D3(BJ), in VASP, 16 runs (3 to 108 atoms): 158 to 15,844 s each on 16 vCPUs (AMD EPYC, Intel Xeon).", "r²SCAN+rVV10 vibrations of the reacting atoms, by finite differences, in VASP, 18 runs (105 to 108 atoms): 1,788 to 10,537 s each on 16 vCPUs (AMD EPYC, Intel Xeon).", "r²SCAN+rVV10 single points with no spin, opposed spins and as a triplet, in VASP, 9 runs (108 atoms): 1,276 to 5,517 s each on 16 vCPUs (AMD EPYC, Intel Xeon).", "r²SCAN+rVV10 relaxation of the film once the gas is taken out, in VASP, with the learned potential PET-MAD choosing the steps, 6 runs (105 atoms): 1,050 to 4,011 s each on 16 vCPUs (AMD EPYC, Intel Xeon).", "r²SCAN+rVV10 relaxation and vibrations of the free gas, in VASP (3 atoms): 507 s on 16 vCPUs (Intel Xeon)."]}